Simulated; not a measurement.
{"formula": "Rb5AuO2Se", "space_group": "P4/mmm", "property": "relaxed structure and formation energy", "method": {"name": "r²SCAN+rVV10", "program": "dft"}, "notes": ["A learned potential took the relaxation's first steps, and DFT finished it. No distortion of lower symmetry was looked for, except any that an order of spins or orbitals brings, so the crystal may be unstable against one.", "The values with spin–orbit coupling rest on a further run, with no atom moved. All the others leave it out.", "The hull is built from a list of measured and predicted phases of these elements, in the same method. Most of those were relaxed by a learned potential and then loosely by DFT, which in a few left the potential's cell as it was.", "In our tests the cohesive energies of 22 transition metals missed by 0.4 eV per atom on average, and a compound carries its elements' errors in proportion.", "A label such as Rb1 counts that element's sites, in the structure's order.", "The formation energy is relative to bcc Rb, fcc Au, O₂ molecules and trigonal Se.", "Our list of phases has no other structure of this formula, so none was compared.", "In our tests on compounds of Rh, Ir, Pd, Pt or Au with oxygen or a halogen, the gap in r²SCAN+rVV10 was typically 30 to 50% narrower than HSE06's, which may itself be too wide.", "With spin–orbit coupling a gap in r²SCAN+rVV10 is usually too narrow, so it needn't be nearer the real one than the gap without."], "values": {"formation_energy_eV_per_atom": -1.183, "energy_above_hull_meV_per_atom": 1, "cohesive_energy_eV_per_atom": 3.0, "band_gap_eV": 1.3, "gap_is_direct": false, "least_direct_gap_eV": 1.39, "density_g_per_cm3": 4.29, "volume_Å3_per_atom": 31.62, "magnetic_order": "none", "formation_energy_with_spin_orbit_eV_per_atom": -1.183, "band_gap_with_spin_orbit_eV": 1.18, "least_direct_gap_with_spin_orbit_eV": 1.34, "dimensions_of_bonding": 3, "is_polar": false, "nearest_neighbours_Å": {"Au–O": 2.0, "Rb–O": 2.68, "Rb–Se": 3.64}, "neighbours": {"Rb1": "2 O at 2.68 Å (180° apart), 8 Rb at 3.64 Å and 4 Se at 3.90 Å [RbO₂Se₄ octahedron, uneven bonds]", "Rb2": "2 O at 2.78 Å (167° apart), 2 Au at 3.59 Å, 2 Rb at 3.64 Å and 2 Se at 3.64 Å", "Au": "2 O at 2.00 Å (180° apart)", "O": "1 Au at 2.00 Å and 5 Rb (1 at 2.68 and 4 at 2.78 Å) [OAuRb₅ octahedron, angles 84 to 96°]", "Se": "12 Rb (8 at 3.64 and 4 at 3.90 Å) [SeRb₁₂ cuboctahedron]"}, "lowest_mixture_of_other_formulas": [{"formula": "Rb3AuO2", "space_group": "P2_1/c", "share_of_atoms": 0.667, "formation_energy_eV_per_atom": -1.143, "structure_is_by_analogy": true}, {"formula": "Rb2Se", "space_group": "Pnma", "share_of_atoms": 0.333, "formation_energy_eV_per_atom": -1.264, "structure_is_by_analogy": true}], "energy_above_that_mixture_meV_per_atom": 1}, "structure": {"cell": {"a": 5.518, "c": 9.347}, "sites": [["Rb", "1a", 0, 0, 0], ["Rb", "4i", 0, 0.5, 0.2538], ["Au", "1b", 0, 0, 0.5], ["O", "2g", 0, 0, 0.2863], ["Se", "1c", 0.5, 0.5, 0]], "relaxed_in": "r²SCAN+rVV10", "before_relaxation": {"source": "a calculated one from the Alexandria database", "space_group": "P4/mmm", "cell": {"a": 5.655, "c": 9.515}, "sites": [["Rb", "1a", 0, 0, 0], ["Rb", "4i", 0, 0.5, 0.254], ["Au", "1b", 0, 0, 0.5], ["O", "2g", 0, 0, 0.2864], ["Se", "1c", 0.5, 0.5, 0]]}}, "notes_on_the_results": {"notes": ["The Rb₂Se in the mixture lies 3 meV per atom below a measured form, which is in space group Fm-3m (COD 1535077).", "The relaxed crystal is itself among the listed phases, one from Alexandria.", "No moments survive from a start with parallel spins.", "The band gap is indirect, from Z to X. The least direct gap lies at X."], "on_the_method": {"known_error": "On compounds with a large volume per atom in our tests, it missed measured formation enthalpies by 0.06 eV per atom and volumes by 1.7% on average. Its competing phases and elements may have used any of our builds. Put on one zero, their energies agreed within 0.13 meV per atom in nine of ten, but about one magnetic run in fifty ended in another state."}}, "run_times": {"relaxation_and_ground_state": ["The learned potential PET-MAD, first guess at the structure, which DFT may not use (9 atoms): 15 s on 4 vCPUs (AMD EPYC).", "r²SCAN+rVV10 single point, 3 runs (9 atoms): from 12 s (36 k-points, spin-polarised) to 19 s (128 k-points) on 4 vCPUs (Intel Xeon), summing to 46 s.", "r²SCAN+rVV10 relaxation (9 atoms, 36 k-points, 5 steps): 18 s on 4 vCPUs (Intel Xeon).", "r²SCAN+rVV10 single point with band energies, 2 runs (9 atoms, 36 k-points): 11 s (bands at 19 k-points) and 22 s (bands at 43 k-points) on 4 vCPUs (Intel Xeon).", "r²SCAN+rVV10+SOC single point with band energies, 2 runs (9 atoms, 36 k-points): 9 s (bands at 11 k-points) and 11 s (with a search for the band edges over many further k-points) on 16 vCPUs (Intel Xeon).", "Together these used 13 vCPU-minutes."]}}